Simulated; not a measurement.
{"formula": "Ge", "space_group": "Fd-3m", "property": "point defect", "of": {"defect": "Si on Ge's site", "site": ["Ge", "8a", 0.125, 0.125, 0.125]}, "method": {"name": "DD-RSH-CAM supercell at one k-point, with the atoms held where r²SCAN left them after a search in PBEsol, and corrected for its size", "program": "VASP 6.6.1, with our DFT code for the band gap and the permittivities, and pydefect 0.10.1 for the correction", "known_error": "This sort of defect wasn't checked systematically, but donors' levels deeper than 0.1 eV were 0.4 eV from measured ones on average, and anion vacancies' 0.2 eV."}, "notes": ["Charges from +2 to −2 were calculated, in a supercell of 68 atoms whose images lie 10.8 Å apart. There, at one mean-value k-point, away from Γ, VASP relaxed 14 defect structures with PBEsol, and then, with r²SCAN, the best at each charge that the defect held. A relaxation stops, often at its first step in the second functional, once it is predicted to gain under 4 meV more in the first or 8 meV in the second, and that gain is counted. One that runs out of steps may have up to 50 meV left. The size correction (after Kumagai and Oba) uses a static permittivity of 11.6. Of three sites it is on the one that is lowest at a charge of 0, by 0.03 and 0.05 eV in PBEsol. Its other charges were started only there, and on another site its levels may differ.", "Only the nearest neighbours are listed, so longer bonds may be left out."], "structure": {"origin_choice": 2, "cell": {"a": 15.249}, "sites": [["Ge", "8a", 0.125, 0.125, 0.125], ["Ge", "32e", 0.2169, 0.2169, 0.2169], ["Ge", "96g", 0.0674, 0.0674, 0.3704]], "relaxed_in": "r²SCAN", "starting_structure": "a calculated one from the Materials Project"}, "values": {"host_band_gap_eV": 1.49, "stable_charges": [0], "transition_levels": []}, "ground_state": {"method": "r²SCAN", "program": "our DFT code", "energy_above_hull_meV_per_atom": 45, "magnetic_order": "none"}, "notes_on_the_results": {"notes": ["VASP then ran DD-RSH-CAM on one of the defect's structures and on the perfect cell, with the atoms held. Those are the states that were stable in r²SCAN or might become so, and the hybrid hasn't tested any other charge. The valence-band top is the perfect cell's highest level, moved by r²SCAN's step from its k-point to the true top, and the gap of 1.5 eV is DD-RSH-CAM's by our DFT code. DD-RSH-CAM's share of exact exchange falls from 100% at short range to 9% at long range, which is the inverse of the crystal's electronic permittivity, and is half way between at 0.4 Å.", "The defect is neutral at every Fermi level, with no level found in the gap. No positive state was found to be stable in the gap. No negative state was found to be stable in the gap.", "Counting from the valence-band top, the study from r²SCAN's energies, in HSE06's gap of 1.4 eV, has no level in the gap.", "At a charge of 0, it has 4 Ge at 2.39 Å, where Ge had 4 Ge at 2.43 Å.", "The remaining notes are on the crystal's structure and ground state.", "Another structure of this formula, a measured one (COD 9011999) in space group Fd-3m too but with its atoms arranged differently, lies 44 meV per atom below the crystal.", "At its size, the gap in r²SCAN is typically 20 to 40% too narrow, by our tests, and can be under half the real one."]}, "run_times": {"this_property": ["Our DFT code, r²SCAN DFPT permittivity and Born charges with their ground state (34 atoms, 3×3×3 k-mesh, 4×4×4 k-mesh for the density and further k-points of its own for the field's response): 3.1 min on 16 vCPUs (AMD EPYC).", "Our DFT code, RPA@r²SCAN dielectric matrix at one q-point with its ground state (34 atoms, 1 k-point, 3,698 empty bands, 100 eV screening cutoff): 3.1 min on 16 vCPUs (AMD EPYC).", "Our DFT code, DD-RSH-CAM single point (34 atoms, 16 k-points): 2.5 min on 16 vCPUs (AMD EPYC).", "Our DFT code, DD-RSH-CAM's screened stand-in single point with band energies (34 atoms, 16 k-points, bands at 1 k-point): 2.2 min on 32 vCPUs (AMD EPYC).", "Our DFT code, r²SCAN single point (34 atoms, 16 k-points): 17 s on 4 vCPUs (AMD EPYC).", "Our DFT code, HSE06 single point with band energies (34 atoms, 16 k-points, bands at 1 k-point): 1.9 min on 32 vCPUs (AMD EPYC).", "Our DFT code, r²SCAN single point with band energies (34 atoms, 3×3×3 k-mesh, bands at 4 k-points): 10 s on 16 vCPUs (AMD EPYC).", "Our DFT code, r²SCAN DFPT Γ-point phonons, permittivity and Born charges with their ground state (34 atoms, 3×3×3 k-mesh, 4×4×4 k-mesh for the density and further k-points of its own for the field's response): 4.8 min on 16 vCPUs (AMD EPYC).", "pydefect, finite-size charge corrections, 11 runs: 3 to 4 s each on 4 vCPUs (AMD EPYC), summing to 36 s.", "Its runs, timed or not, include those on the perfect crystal, and the semilocal search for the defect's structures."]}}